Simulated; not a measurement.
{"formula": "NbVMoRu", "space_group": "F-43m", "property": "relaxed structure and formation energy", "method": {"name": "r²SCAN", "program": "dft", "known_error": "On alloys and other crystals with few anions or none in our tests, it missed measured formation enthalpies by 0.05 eV per atom and volumes by 1.5% on average. Its competing phases and elements may have used any of our builds. Put on one zero, their energies agreed within 0.13 meV per atom in nine of ten, but about one magnetic run in fifty ended in another state."}, "notes": ["A learned potential took the relaxation's first steps, and DFT finished it. No distortion of lower symmetry was looked for, except any that an order of spins or orbitals brings, so the crystal may be unstable against one.", "The hull is built from a list of measured and predicted phases of these elements, in the same method. Most of those were relaxed by a learned potential and then loosely by DFT, which in a few left the potential's cell as it was.", "In our tests the cohesive energies of 22 transition metals missed by 0.4 eV per atom on average, and a compound carries its elements' errors in proportion.", "The states at the Fermi level are averaged over about 0.1 eV.", "Our list of phases has no other structure of this formula, so none was compared."], "values": {"formation_energy_eV_per_atom": -0.257, "energy_above_hull_meV_per_atom": 39, "cohesive_energy_eV_per_atom": 6.02, "band_gap_eV": 0.0, "states_at_fermi_level_per_eV_per_atom": 0.38, "unenhanced_sommerfeld_coefficient_mJ_per_K2_per_mol_of_atoms": 0.9, "density_g_per_cm3": 9.44, "volume_Å3_per_atom": 14.99, "magnetic_order": "none", "dimensions_of_bonding": 3, "is_polar": false, "nearest_neighbours_Å": {"Nb–Mo": 2.69, "Nb–Ru": 2.69, "V–Mo": 2.69}, "neighbours": {"Nb": "4 Ru at 2.69 Å, 4 Mo at 2.69 Å and 6 V at 3.11 Å", "V": "4 Mo at 2.69 Å, 4 Ru at 2.69 Å and 6 Nb at 3.11 Å", "Mo": "4 Nb at 2.69 Å, 4 V at 2.69 Å and 6 Ru at 3.11 Å", "Ru": "4 Nb at 2.69 Å, 4 V at 2.69 Å and 6 Mo at 3.11 Å"}, "lowest_mixture_of_other_formulas": [{"formula": "Nb2MoRu", "space_group": "Fm-3m", "share_of_atoms": 0.5, "formation_energy_eV_per_atom": -0.284, "structure_is_from": "the Materials Project"}, {"formula": "V2MoRu", "space_group": "Fm-3m", "share_of_atoms": 0.5, "formation_energy_eV_per_atom": -0.309, "structure_is_from": "the Materials Project"}], "energy_above_that_mixture_meV_per_atom": 39}, "structure": {"cell": {"a": 6.213}, "sites": [["Nb", "4a", 0, 0, 0], ["V", "4b", 0.5, 0.5, 0.5], ["Mo", "4c", 0.25, 0.25, 0.25], ["Ru", "4d", 0.75, 0.75, 0.75]], "relaxed_in": "r²SCAN", "before_relaxation": {"source": "a calculated one from the Alexandria database", "space_group": "F-43m", "cell": {"a": 6.253}, "sites": [["Nb", "4a", 0, 0, 0], ["V", "4b", 0.5, 0.5, 0.5], ["Mo", "4c", 0.25, 0.25, 0.25], ["Ru", "4d", 0.75, 0.75, 0.75]]}}, "notes_on_the_results": {"notes": ["The formation energy is relative to bcc Nb, bcc V, bcc Mo and hcp Ru.", "No lower state came from starting with parallel or opposed spins."]}, "run_times": {"relaxation_and_ground_state": ["The learned potential PET-OMat, first guess at the structure, which DFT may not use (4 atoms): 10 s on 4 vCPUs (AMD EPYC).", "r²SCAN single point, 7 runs: from 5 s (4 atoms, 8×8×8 k-mesh, spin-polarised, light settings) to 17 s (8 atoms, 256 k-points, spin-polarised, light settings) on 4 vCPUs (AMD EPYC), summing to 63 s.", "r²SCAN relaxation, 2 runs (4 atoms, 4 steps): 9 s (9×9×9 k-mesh) and 16 s (15×15×15 k-mesh) on 4 vCPUs (AMD EPYC).", "r²SCAN single point with band energies (4 atoms, 9×9×9 k-mesh, bands at 132 k-points): 8 s on 4 vCPUs (AMD EPYC).", "Together these used 7.1 vCPU-minutes."]}}